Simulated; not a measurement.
{"formula": "Ag2CdGeTeSe3", "space_group": "Cm", "property": "Seebeck coefficient against doping and temperature", "of": {"carriers": "electrons"}, "method": {"name": "Boltzmann equation at a constant relaxation time, on HSE06's bands with spin–orbit coupling, as our own script fitted them to its levels and r²SCAN's", "program": "The DFT code and BoltzTraP2 26.3.1", "known_error": "In our tests on 16 doped crystals with gaps under 1 eV in r²SCAN, it missed 66 measured coefficients by 20 μV/K in the median, and nine in ten by under 70."}, "notes": ["BoltzTraP2 interpolated the bands from 290 k-points that symmetry leaves distinct, and misses further points near the edges by about 1 meV.", "Each mass is that of one parabolic band with as many electrons and the same conductivity or Seebeck coefficient. Those are of the electrons alone, and count the undoped crystal's own among them.", "The values without an axis are for grains of all orientations side by side. In so low a symmetry the axes are the conductivity's principal ones, which are found anew at each doping and temperature.", "While one sign of carrier conducts, the coefficient depends on how the relaxation time changes with energy, and not on its length. The second set of values has scattering in proportion to the density of states, which in doped crystals missed measurements by more, nearly always falling short, and sometimes had the wrong sign.", "Doping only moves the Fermi level in the static crystal's bands, which is crude at 10²¹ per cm³. Phonon drag and polarons are left out, and whether the crystal can be so doped or so heated isn't calculated.", "The remaining notes are on the crystal's structure and ground state.", "r²SCAN+rVV10 puts Cu's and Ag's filled d levels too high, so such a compound's gap is typically 0.6 to 1.1 eV too narrow, and can close."], "caution": "Some of these results are doubtful; see the notes after them.", "structure": {"cell": {"a": 8.529, "b": 8.358, "c": 7.38, "beta": 124.12}, "sites": [["Ag", "4b", 0, 0.2287, 0], ["Cd", "2a", 0.4705, 0, 0.4801], ["Ge", "2a", 0.9653, 0, 0.4816], ["Te", "2a", 0.3313, 0, 0.7476], ["Se", "2a", 0.8499, 0, 0.7087], ["Se", "4b", 0.3644, 0.2721, 0.2451]], "relaxed_in": "r²SCAN+rVV10", "starting_structure": "a calculated one from the Open Quantum Materials Database"}, "values": {"net_doping_per_cm3": [1e+18, 1e+19, 1e+20, 1e+21], "seebeck_coefficient_microvolt_per_K": {"300 K": [-203, -69, -23, null], "600 K": [-295, -129, -53, null], "900 K": [-321, -181, -87, null]}, "seebeck_coefficient_with_scattering_by_density_of_states_microvolt_per_K": {"300 K": [-153, -29, 10, null], "600 K": [-232, -70, 16, null], "900 K": [-273, -108, 10, null]}, "seebeck_coefficient_by_axis_microvolt_per_K": {"best conducting": {"300 K": [-201, -68, -24, null], "600 K": [-293, -128, -54, null], "900 K": [-291, -180, -92, null]}, "second": {"300 K": [-203, -70, -23, null], "600 K": [-298, -132, -56, null], "900 K": [-334, -184, -86, null]}, "third": {"300 K": [-204, -69, -21, null], "600 K": [-296, -129, -51, null], "900 K": [-342, -179, -83, null]}}, "conductivity_over_relaxation_time_1e18_per_ohm_m_s": {"300 K": [0.25, 2.1, 12, null], "600 K": [0.22, 1.9, 12, null], "900 K": [0.23, 1.8, 11, null]}, "conductivity_over_relaxation_time_by_axis_1e18_per_ohm_m_s": {"best conducting": {"300 K": [0.27, 2.2, 13, null], "600 K": [0.24, 2.0, 12, null], "900 K": [0.25, 1.8, 12, null]}, "second": {"300 K": [0.25, 2.1, 12, null], "600 K": [0.22, 1.9, 12, null], "900 K": [0.22, 1.8, 11, null]}, "third": {"300 K": [0.24, 2.0, 11, null], "600 K": [0.21, 1.9, 11, null], "900 K": [0.21, 1.7, 10, null]}}, "undoped_seebeck_coefficient_microvolt_per_K": {"600 K": -361, "900 K": -248}, "undoped_seebeck_coefficient_with_scattering_by_density_of_states_microvolt_per_K": {"600 K": -544, "900 K": -354}, "undoped_seebeck_coefficient_by_axis_microvolt_per_K": {"best conducting": {"600 K": -162, "900 K": -100}, "second": {"600 K": -442, "900 K": -313}, "third": {"600 K": -577, "900 K": -396}}, "undoped_conductivity_over_relaxation_time_1e18_per_ohm_m_s": {"600 K": 0.0059, "900 K": 0.096}, "undoped_conductivity_over_relaxation_time_by_axis_1e18_per_ohm_m_s": {"best conducting": {"600 K": 0.0075, "900 K": 0.12}, "second": {"600 K": 0.0055, "900 K": 0.089}, "third": {"600 K": 0.0048, "900 K": 0.079}}, "undoped_carriers_of_each_sign_per_cm3": {"600 K": 2.2e+16, "900 K": 4.1e+17}, "fermi_level_above_the_conduction_band_bottom_eV": {"300 K": [0.01, 0.15, 0.49, null], "600 K": [-0.04, 0.12, 0.47, null], "900 K": [-0.12, 0.09, 0.43, null]}, "conductivity_mass_in_electron_masses": {"300 K": [0.11, 0.14, 0.23, null], "600 K": [0.13, 0.14, 0.24, null], "900 K": [0.14, 0.16, 0.26, null]}, "seebeck_mass_in_electron_masses": {"300 K": [0.098, 0.11, 0.16, null], "600 K": [0.11, 0.12, 0.19, null], "900 K": [0.12, 0.13, 0.22, null]}, "highest_power_factor_over_relaxation_time_1e10_W_per_m_K2_s": {"300 K": 1.2, "600 K": 3.8, "900 K": 10}, "doping_at_that_power_factor_per_cm3": {"300 K": 3e+18, "600 K": 1e+20, "900 K": 1e+20}, "seebeck_coefficient_at_that_power_factor_microvolt_per_K": {"300 K": -135, "600 K": -54, "900 K": -85}, "with_a_coefficient_of_at_least_100_microvolt_per_K": {"highest_power_factor_over_relaxation_time_1e10_W_per_m_K2_s": {"600 K": 3.3, "900 K": 6.8}, "doping_at_that_power_factor_per_cm3": {"600 K": 1e+19, "900 K": 5e+19}, "seebeck_coefficient_at_that_power_factor_microvolt_per_K": {"600 K": -127, "900 K": -100}}, "gap_of_these_bands_eV": 0.65}, "ground_state": {"method": "r²SCAN+rVV10", "program": "dft", "energy_above_hull_meV_per_atom": 40, "magnetic_order": "none"}, "notes_on_the_results": {"notes": ["The bands are r²SCAN's, corrected by a fit to HSE06's own levels at 38 k-points. Near the edges the fit misses a point that is left out of it by about 3 meV, on average.", "The bands have a gap of 0.65 eV, against a gap of 0.16 eV in r²SCAN with spin–orbit coupling. HSE06 was made self-consistent on a thin k-mesh, which can widen a narrow gap by about 0.05 eV.", "Within 0.3 eV of their bottom, the conduction bands have minima at Γ (one valley).", "The undoped crystal's own electrons and holes change the coefficient by 10 μV/K or more up to 10¹⁸ per cm³ at 900 K, and the second set's often at heavier doping and lower temperature too. Those values hang on the gap, and on giving electrons and holes the same relaxation time.", "The undoped values hang on the gap, and the coefficient above all on the assumption that electrons and holes have the same relaxation time. At 600 K they hold only for a perfect crystal, since a real one's defects can outnumber so few carriers. At 300 K the gap is too wide for the sums to give them.", "A null Seebeck coefficient at one doping is where the Fermi level would lie over 0.5 eV beyond the gap, which wasn't calculated.", "The highest power factor is sought among the dopings of 10¹⁷ to 10²¹ per cm³ that give the coefficient the carriers' own sign, and leave the Fermi level within 0.5 eV of the gap. At 600 and 900 K it is still rising at one of those limits. At 600 and 900 K its coefficient is under 100 μV/K in size, so the carriers' own conduction of heat would leave a poor thermoelectric."]}, "run_times": {"this_property": ["r²SCAN single point, 2 runs (8 atoms): 15 s (45 k-points) and 33 s (180 k-points) on 4 vCPUs (Intel Xeon).", "r²SCAN single point with band energies (8 atoms, 96 k-points, bands at 194 k-points): 19 s on 16 vCPUs (AMD EPYC).", "r²SCAN single point with band energies, 2 runs (8 atoms, 96 k-points, bands at 5 k-points): 17 to 19 s each on 4 vCPUs (Intel Xeon).", "r²SCAN+SOC single point with band energies, 8 runs (8 atoms, 100 k-points): from 14 s (bands at 10 k-points) to 98 s (bands at 89 k-points) on 16 vCPUs (AMD EPYC), summing to 5.6 min.", "Gaussian-process model of a hybrid's correction to the bands, 3 runs: 1 to 2 s each on 4 vCPUs (AMD EPYC), summing to 5 s.", "HSE06+SOC single point with band energies, 2 runs (8 atoms, 16 k-points, light settings): 4.2 min (bands at 12 k-points) and 4.5 min (bands at 18 k-points) on 16 vCPUs (AMD EPYC).", "BoltzTraP2, band interpolation and Boltzmann transport (8 atoms, 8 bands, 290 irreducible k-points): 14 s on 4 vCPUs (AMD EPYC).", "BoltzTraP2, band interpolation and search for valleys (8 atoms, 8 bands, 290 irreducible k-points): 11 s on 4 vCPUs (AMD EPYC).", "Together these used 4.0 vCPU-hours."]}}